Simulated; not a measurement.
{"formula": "LiCeIrH6", "space_group": "F-43m", "property": "band gap", "method": {"name": "HSE06, without phonons or spin–orbit coupling", "program": "dft", "known_error": "In our tests HSE06 closed several narrow gaps, of up to 0.3 eV, and an optical one of 0.75 eV. A zero can also be false where the real crystal has a lower symmetry."}, "notes": ["The run keeps the crystal's symmetry, so it could miss a gap that needs orbitals or charges to order.", "The remaining notes are on the crystal's structure and ground state.", "r²SCAN leaves the 4f electron of trivalent Ce at the Fermi level, which can make an insulator a metal. A partly filled 4f shell has several states in r²SCAN, and a calculation can end in one that is up to 0.1 eV per atom above the lowest.", "r²SCAN can give a metal moments that are too large, or that the real one lacks, and can choose the wrong order."], "structure": {"cell": {"a": 7.196}, "sites": [["Li", "4a", 0, 0, 0], ["Ce", "4b", 0.5, 0.5, 0.5], ["Ir", "4c", 0.25, 0.25, 0.25], ["H", "24g", 0.0137, 0.25, 0.25]], "relaxed_in": "r²SCAN", "starting_structure": "a calculated one, made by putting other elements into a structure from the Materials Project or the Crystallography Open Database and relaxing it with the learned potential PET-OMat"}, "values": {"band_gap_eV": 0.0}, "ground_state": {"method": "r²SCAN", "program": "dft", "energy_above_hull_meV_per_atom": 35, "band_gap_eV": 0.0, "band_gap_with_spin_orbit_eV": 0.0, "magnetic_order": "antiferromagnetic"}, "run_times": {"this_property": ["HSE06 single point with band energies, 2 runs (18 atoms, 108 k-points, bands at 8 k-points, spin-polarised): 9.7 min each on 16 vCPUs (Intel Xeon).", "PBEsol+U single point, 2 runs (18 atoms, 18 k-points, spin-polarised): 7 to 9 s each on 4 vCPUs (Intel Xeon).", "PBEsol+U search for the lowest filling of the orbitals (18 atoms, 18 k-points, spin-polarised, light settings): 39 s on 4 vCPUs (Intel Xeon).", "Together these used 5.2 vCPU-hours."]}}